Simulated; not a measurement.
{"formula": "La4Ga2O9", "space_group": "P2_1/c", "property": "shifts of the vibrations at Γ with pressure", "method": {"name": "harmonic modes at Γ, from force constants by perturbation theory in r²SCAN, in cells with 2% less and more volume, with the shape and atoms relaxed", "program": "The DFT code, with our own scripts for the modes and their slopes", "known_error": "In our tests on 14 insulators without moments, half of 62 measured slopes, all under 10 cm⁻¹ per GPa, were met within 0.4, and nine in ten within 1.1."}, "notes": ["A Grüneisen parameter is −d ln ν/d ln V, and a slope is that times the frequency over the bulk modulus, both at zero pressure and 0 K.", "In our tests, two codes' Grüneisen parameters differed by up to 0.15 for lines above 170 cm⁻¹, and mostly by up to 0.4 for those from 90 to 150, and none under 90 was compared. For a line near 90 cm⁻¹ that pressure softens fast, they were −5.9 and −4.4.", "Polar modes are taken at their transverse frequencies.", "The cell's angles change too, so the axes' changes needn't add up to the volume's.", "The remaining notes are on the crystal's structure and ground state.", "The gap in r²SCAN is typically 20 to 30% too narrow, by our tests."], "values": {"highest_mode_slope_cm-1_per_GPa": 7.3, "highest_mode_gruneisen_parameter": 1.1, "least_gruneisen_parameter_of_modes_from_50_cm-1": -0.7, "modes": [{"frequency_cm-1": 65, "symmetry": "Ag", "allowed_in": "Raman", "gruneisen_parameter": -0.7, "slope_cm-1_per_GPa": -0.4, "kinetic_energy_and_motion": "La 62%, Ga 23%"}, {"frequency_cm-1": 66, "symmetry": "Au", "allowed_in": "infrared", "gruneisen_parameter": 1.5, "slope_cm-1_per_GPa": 0.9, "kinetic_energy_and_motion": "La 90%"}, {"frequency_cm-1": 70, "symmetry": "Bg", "allowed_in": "Raman", "gruneisen_parameter": 0.7, "slope_cm-1_per_GPa": 0.4, "kinetic_energy_and_motion": "La 78%"}, {"frequency_cm-1": 70, "symmetry": "Ag", "allowed_in": "Raman", "gruneisen_parameter": -0.2, "slope_cm-1_per_GPa": -0.1, "kinetic_energy_and_motion": "La 65%, O 27%"}, {"frequency_cm-1": 71, "symmetry": "Au", "allowed_in": "infrared", "gruneisen_parameter": -0.5, "slope_cm-1_per_GPa": -0.3, "kinetic_energy_and_motion": "La 88%"}, {"frequency_cm-1": 74, "symmetry": "Bg", "allowed_in": "Raman", "gruneisen_parameter": 0.0, "slope_cm-1_per_GPa": 0.0, "kinetic_energy_and_motion": "La 73%, O 21%"}, {"frequency_cm-1": 76, "symmetry": "Bu", "allowed_in": "infrared", "gruneisen_parameter": 2.2, "slope_cm-1_per_GPa": 1.4, "kinetic_energy_and_motion": "La 64%, O 25%"}, {"frequency_cm-1": 77, "symmetry": "Ag", "allowed_in": "Raman", "gruneisen_parameter": 1.6, "slope_cm-1_per_GPa": 1.1, "kinetic_energy_and_motion": "La 66%, O 21%"}, {"frequency_cm-1": 84, "symmetry": "Ag", "allowed_in": "Raman", "gruneisen_parameter": 0.2, "slope_cm-1_per_GPa": 0.2, "kinetic_energy_and_motion": "La 80%"}, {"frequency_cm-1": 86, "symmetry": "Bu", "allowed_in": "infrared", "gruneisen_parameter": 1.1, "slope_cm-1_per_GPa": 0.8, "kinetic_energy_and_motion": "La 84%"}, {"frequency_cm-1": 86, "symmetry": "Bg", "allowed_in": "Raman", "gruneisen_parameter": 1.4, "slope_cm-1_per_GPa": 1.1, "kinetic_energy_and_motion": "La 76%, O 18%"}, {"frequency_cm-1": 87, "symmetry": "Au", "allowed_in": "infrared", "gruneisen_parameter": 1.0, "slope_cm-1_per_GPa": 0.8, "kinetic_energy_and_motion": "La 90%"}, {"frequency_cm-1": 90, "symmetry": "Au", "allowed_in": "infrared", "gruneisen_parameter": 0.8, "slope_cm-1_per_GPa": 0.7, "kinetic_energy_and_motion": "La 85%"}, {"frequency_cm-1": 91, "symmetry": "Bu", "allowed_in": "infrared", "gruneisen_parameter": 0.9, "slope_cm-1_per_GPa": 0.7, "kinetic_energy_and_motion": "La 91%"}, {"frequency_cm-1": 92, "symmetry": "Bg", "allowed_in": "Raman", "gruneisen_parameter": 0.5, "slope_cm-1_per_GPa": 0.4, "kinetic_energy_and_motion": "La 89%"}, {"frequency_cm-1": 95, "symmetry": "Ag", "allowed_in": "Raman", "gruneisen_parameter": 1.8, "slope_cm-1_per_GPa": 1.5, "kinetic_energy_and_motion": "La 74%, Ga 16%"}, {"frequency_cm-1": 97, "symmetry": "Ag", "allowed_in": "Raman", "gruneisen_parameter": 1.4, "slope_cm-1_per_GPa": 1.2, "kinetic_energy_and_motion": "La 81%"}, {"frequency_cm-1": 98, "symmetry": "Bg", "allowed_in": "Raman", "gruneisen_parameter": 1.0, "slope_cm-1_per_GPa": 0.8, "kinetic_energy_and_motion": "La 83%"}, {"frequency_cm-1": 99, "symmetry": "Bu", "allowed_in": "infrared", "gruneisen_parameter": 0.7, "slope_cm-1_per_GPa": 0.6, "kinetic_energy_and_motion": "La 88%"}, {"frequency_cm-1": 99, "symmetry": "Au", "allowed_in": "infrared", "gruneisen_parameter": 0.0, "slope_cm-1_per_GPa": 0.0, "kinetic_energy_and_motion": "La 47%, O 34%, Ga 19%"}, {"frequency_cm-1": 104, "symmetry": "Bg", "allowed_in": "Raman", "gruneisen_parameter": 0.7, "slope_cm-1_per_GPa": 0.6, "kinetic_energy_and_motion": "La 74%, Ga 20%"}, {"frequency_cm-1": 104, "symmetry": "Ag", "allowed_in": "Raman", "gruneisen_parameter": 1.4, "slope_cm-1_per_GPa": 1.3, "kinetic_energy_and_motion": "La 70%, O 15%"}, {"frequency_cm-1": 106, "symmetry": "Au", "allowed_in": "infrared", "gruneisen_parameter": 1.2, "slope_cm-1_per_GPa": 1.1, "kinetic_energy_and_motion": "La 77%"}, {"frequency_cm-1": 108, "symmetry": "Ag", "allowed_in": "Raman", "gruneisen_parameter": 0.6, "slope_cm-1_per_GPa": 0.6, "kinetic_energy_and_motion": "La 86%"}, {"frequency_cm-1": 109, "symmetry": "Bu", "allowed_in": "infrared", "gruneisen_parameter": 0.9, "slope_cm-1_per_GPa": 0.8, "kinetic_energy_and_motion": "La 87%"}, {"frequency_cm-1": 110, "symmetry": "Au", "allowed_in": "infrared", "gruneisen_parameter": 0.2, "slope_cm-1_per_GPa": 0.2, "kinetic_energy_and_motion": "O 36%, La 34%, Ga 30%"}, {"frequency_cm-1": 112, "symmetry": "Au", "allowed_in": "infrared", "gruneisen_parameter": 1.2, "slope_cm-1_per_GPa": 1.2, "kinetic_energy_and_motion": "La 84%"}, {"frequency_cm-1": 113, "symmetry": "Bg", "allowed_in": "Raman", "gruneisen_parameter": 0.7, "slope_cm-1_per_GPa": 0.7, "kinetic_energy_and_motion": "La 49%, O 43%"}, {"frequency_cm-1": 113, "symmetry": "Bu", "allowed_in": "infrared", "gruneisen_parameter": 1.1, "slope_cm-1_per_GPa": 1.1, "kinetic_energy_and_motion": "La 64%, O 18%, Ga 18%"}, {"frequency_cm-1": 114, "symmetry": "Ag", "allowed_in": "Raman", "gruneisen_parameter": 1.2, "slope_cm-1_per_GPa": 1.2, "kinetic_energy_and_motion": "La 83%"}, {"frequency_cm-1": 118, "symmetry": "Bu", "allowed_in": "infrared", "gruneisen_parameter": 1.3, "slope_cm-1_per_GPa": 1.4, "kinetic_energy_and_motion": "La 60%, O 24%, Ga 16%"}, {"frequency_cm-1": 119, "symmetry": "Bg", "allowed_in": "Raman", "gruneisen_parameter": 1.5, "slope_cm-1_per_GPa": 1.6, "kinetic_energy_and_motion": "La 73%"}, {"frequency_cm-1": 123, "symmetry": "Au", "allowed_in": "infrared", "gruneisen_parameter": 0.5, "slope_cm-1_per_GPa": 0.6, "kinetic_energy_and_motion": "La 59%, O 23%, Ga 18%"}, {"frequency_cm-1": 124, "symmetry": "Ag", "allowed_in": "Raman", "gruneisen_parameter": 0.0, "slope_cm-1_per_GPa": 0.0, "kinetic_energy_and_motion": "La 38%, O 31%, Ga 31%"}, {"frequency_cm-1": 130, "symmetry": "Bg", "allowed_in": "Raman", "gruneisen_parameter": 1.8, "slope_cm-1_per_GPa": 2.0, "kinetic_energy_and_motion": "La 45%, Ga 29%, O 26%"}, {"frequency_cm-1": 130, "symmetry": "Bu", "allowed_in": "infrared", "gruneisen_parameter": 1.8, "slope_cm-1_per_GPa": 2.0, "kinetic_energy_and_motion": "La 77%, O 15%"}, {"frequency_cm-1": 131, "symmetry": "Au", "allowed_in": "infrared", "gruneisen_parameter": 0.8, "slope_cm-1_per_GPa": 0.9, "kinetic_energy_and_motion": "La 56%, O 26%, Ga 18%"}, {"frequency_cm-1": 131, "symmetry": "Bu", "allowed_in": "infrared", "gruneisen_parameter": 0.5, "slope_cm-1_per_GPa": 0.6, "kinetic_energy_and_motion": "O 42%, La 29%, Ga 28%"}, {"frequency_cm-1": 133, "symmetry": "Bg", "allowed_in": "Raman", "gruneisen_parameter": 0.9, "slope_cm-1_per_GPa": 1.1, "kinetic_energy_and_motion": "La 60%, O 27%"}, {"frequency_cm-1": 136, "symmetry": "Ag", "allowed_in": "Raman", "gruneisen_parameter": 1.0, "slope_cm-1_per_GPa": 1.1, "kinetic_energy_and_motion": "La 48%, O 33%, Ga 18%"}, {"frequency_cm-1": 140, "symmetry": "Au", "allowed_in": "infrared", "gruneisen_parameter": 0.7, "slope_cm-1_per_GPa": 0.9, "kinetic_energy_and_motion": "O 35%, Ga 33%, La 32%"}, {"frequency_cm-1": 143, "symmetry": "Bg", "allowed_in": "Raman", "gruneisen_parameter": 0.9, "slope_cm-1_per_GPa": 1.1, "kinetic_energy_and_motion": "La 62%, O 25%"}, {"frequency_cm-1": 144, "symmetry": "Au", "allowed_in": "infrared", "gruneisen_parameter": 0.9, "slope_cm-1_per_GPa": 1.2, "kinetic_energy_and_motion": "La 56%, Ga 25%, O 19%"}, {"frequency_cm-1": 145, "symmetry": "Ag", "allowed_in": "Raman", "gruneisen_parameter": 0.7, "slope_cm-1_per_GPa": 0.9, "kinetic_energy_and_motion": "La 48%, O 35%, Ga 17%"}, {"frequency_cm-1": 150, "symmetry": "Ag", "allowed_in": "Raman", "gruneisen_parameter": 1.2, "slope_cm-1_per_GPa": 1.6, "kinetic_energy_and_motion": "La 46%, O 30%, Ga 24%"}, {"frequency_cm-1": 150, "symmetry": "Bg", "allowed_in": "Raman", "gruneisen_parameter": 0.9, "slope_cm-1_per_GPa": 1.2, "kinetic_energy_and_motion": "La 71%, Ga 16%"}, {"frequency_cm-1": 155, "symmetry": "Bu", "allowed_in": "infrared", "gruneisen_parameter": 0.3, "slope_cm-1_per_GPa": 0.4, "kinetic_energy_and_motion": "Ga 39%, O 32%, La 30%"}, {"frequency_cm-1": 157, "symmetry": "Bu", "allowed_in": "infrared", "gruneisen_parameter": 0.5, "slope_cm-1_per_GPa": 0.7, "kinetic_energy_and_motion": "O 46%, La 30%, Ga 24%"}, {"frequency_cm-1": 157, "symmetry": "Bg", "allowed_in": "Raman", "gruneisen_parameter": 0.7, "slope_cm-1_per_GPa": 1.0, "kinetic_energy_and_motion": "Ga 57%, O 28%; turns Ga₂O₇ groups"}, {"frequency_cm-1": 165, "symmetry": "Bu", "allowed_in": "infrared", "gruneisen_parameter": 1.0, "slope_cm-1_per_GPa": 1.5, "kinetic_energy_and_motion": "La 52%, O 29%, Ga 19%"}, {"frequency_cm-1": 166, "symmetry": "Bg", "allowed_in": "Raman", "gruneisen_parameter": 1.2, "slope_cm-1_per_GPa": 1.8, "kinetic_energy_and_motion": "La 59%, O 29%"}, {"frequency_cm-1": 170, "symmetry": "Au", "allowed_in": "infrared", "gruneisen_parameter": 1.08, "slope_cm-1_per_GPa": 1.6, "kinetic_energy_and_motion": "La 55%, O 36%"}, {"frequency_cm-1": 171, "symmetry": "Ag", "allowed_in": "Raman", "gruneisen_parameter": 1.45, "slope_cm-1_per_GPa": 2.1, "kinetic_energy_and_motion": "O 43%, La 31%, Ga 26%"}, {"frequency_cm-1": 171, "symmetry": "Bg", "allowed_in": "Raman", "gruneisen_parameter": 0.9, "slope_cm-1_per_GPa": 1.3, "kinetic_energy_and_motion": "La 55%, O 39%"}, {"frequency_cm-1": 174, "symmetry": "Ag", "allowed_in": "Raman", "gruneisen_parameter": 1.84, "slope_cm-1_per_GPa": 2.8, "kinetic_energy_and_motion": "La 42%, O 30%, Ga 27%"}, {"frequency_cm-1": 175, "symmetry": "Bu", "allowed_in": "infrared", "gruneisen_parameter": 0.75, "slope_cm-1_per_GPa": 1.1, "kinetic_energy_and_motion": "La 64%, O 20%, Ga 16%"}, {"frequency_cm-1": 176, "symmetry": "Au", "allowed_in": "infrared", "gruneisen_parameter": 1.34, "slope_cm-1_per_GPa": 2.0, "kinetic_energy_and_motion": "O 40%, La 38%, Ga 22%"}, {"frequency_cm-1": 183, "symmetry": "Ag", "allowed_in": "Raman", "gruneisen_parameter": 1.36, "slope_cm-1_per_GPa": 2.2, "kinetic_energy_and_motion": "La 73%, O 18%"}, {"frequency_cm-1": 185, "symmetry": "Bu", "allowed_in": "infrared", "gruneisen_parameter": 1.23, "slope_cm-1_per_GPa": 2.0, "kinetic_energy_and_motion": "La 47%, Ga 29%, O 24%"}, {"frequency_cm-1": 188, "symmetry": "Bg", "allowed_in": "Raman", "gruneisen_parameter": 0.62, "slope_cm-1_per_GPa": 1.0, "kinetic_energy_and_motion": "Ga 62%, La 22%, O 16%; shifts Ga₂O₇ groups"}, {"frequency_cm-1": 189, "symmetry": "Au", "allowed_in": "infrared", "gruneisen_parameter": 1.54, "slope_cm-1_per_GPa": 2.5, "kinetic_energy_and_motion": "O 43%, La 42%, Ga 15%"}, {"frequency_cm-1": 191, "symmetry": "Bg", "allowed_in": "Raman", "gruneisen_parameter": 1.53, "slope_cm-1_per_GPa": 2.5, "kinetic_energy_and_motion": "La 64%, O 30%"}, {"frequency_cm-1": 192, "symmetry": "Au", "allowed_in": "infrared", "gruneisen_parameter": 1.26, "slope_cm-1_per_GPa": 2.1, "kinetic_energy_and_motion": "O 46%, La 32%, Ga 22%"}, {"frequency_cm-1": 192, "symmetry": "Ag", "allowed_in": "Raman", "gruneisen_parameter": 1.35, "slope_cm-1_per_GPa": 2.3, "kinetic_energy_and_motion": "O 47%, La 35%, Ga 18%"}, {"frequency_cm-1": 194, "symmetry": "Bu", "allowed_in": "infrared", "gruneisen_parameter": 1.58, "slope_cm-1_per_GPa": 2.7, "kinetic_energy_and_motion": "La 73%, O 19%"}, {"frequency_cm-1": 196, "symmetry": "Au", "allowed_in": "infrared", "gruneisen_parameter": 1.7, "slope_cm-1_per_GPa": 2.9, "kinetic_energy_and_motion": "La 51%, O 28%, Ga 22%"}, {"frequency_cm-1": 201, "symmetry": "Bu", "allowed_in": "infrared", "gruneisen_parameter": 1.68, "slope_cm-1_per_GPa": 3.0, "kinetic_energy_and_motion": "O 66%, Ga 18%, La 16%; stretches La–O"}, {"frequency_cm-1": 205, "symmetry": "Bg", "allowed_in": "Raman", "gruneisen_parameter": 1.98, "slope_cm-1_per_GPa": 3.5, "kinetic_energy_and_motion": "O 38%, Ga 31%, La 31%; bends Ga₂O₇ groups"}, {"frequency_cm-1": 205, "symmetry": "Ag", "allowed_in": "Raman", "gruneisen_parameter": 1.26, "slope_cm-1_per_GPa": 2.2, "kinetic_energy_and_motion": "O 60%, La 32%; bends Ga₂O₇ groups"}, {"frequency_cm-1": 206, "symmetry": "Bu", "allowed_in": "infrared", "gruneisen_parameter": 1.67, "slope_cm-1_per_GPa": 3.0, "kinetic_energy_and_motion": "Ga 44%, O 35%, La 20%; bends Ga₂O₇ groups"}, {"frequency_cm-1": 212, "symmetry": "Bg", "allowed_in": "Raman", "gruneisen_parameter": 1.65, "slope_cm-1_per_GPa": 3.0, "kinetic_energy_and_motion": "Ga 43%, O 32%, La 25%"}, {"frequency_cm-1": 213, "symmetry": "Ag", "allowed_in": "Raman", "gruneisen_parameter": 1.78, "slope_cm-1_per_GPa": 3.3, "kinetic_energy_and_motion": "O 55%, Ga 26%, La 19%; bends Ga₂O₇ groups"}, {"frequency_cm-1": 213, "symmetry": "Au", "allowed_in": "infrared", "gruneisen_parameter": 1.63, "slope_cm-1_per_GPa": 3.0, "kinetic_energy_and_motion": "O 65%, La 26%; bends Ga₂O₇ groups"}, {"frequency_cm-1": 220, "symmetry": "Bg", "allowed_in": "Raman", "gruneisen_parameter": 0.94, "slope_cm-1_per_GPa": 1.8, "kinetic_energy_and_motion": "O 72%, La 16%; bends Ga₂O₇ groups"}, {"frequency_cm-1": 221, "symmetry": "Bu", "allowed_in": "infrared", "gruneisen_parameter": 0.54, "slope_cm-1_per_GPa": 1.0, "kinetic_energy_and_motion": "O 68%, La 19%; bends Ga₂O₇ groups"}, {"frequency_cm-1": 221, "symmetry": "Au", "allowed_in": "infrared", "gruneisen_parameter": 1.08, "slope_cm-1_per_GPa": 2.1, "kinetic_energy_and_motion": "O 44%, Ga 43%; bends Ga₂O₇ groups"}, {"frequency_cm-1": 223, "symmetry": "Ag", "allowed_in": "Raman", "gruneisen_parameter": 1.35, "slope_cm-1_per_GPa": 2.6, "kinetic_energy_and_motion": "O 49%, La 28%, Ga 23%"}, {"frequency_cm-1": 229, "symmetry": "Au", "allowed_in": "infrared", "gruneisen_parameter": 0.54, "slope_cm-1_per_GPa": 1.1, "kinetic_energy_and_motion": "O 64%, Ga 27%"}, {"frequency_cm-1": 233, "symmetry": "Bu", "allowed_in": "infrared", "gruneisen_parameter": 0.39, "slope_cm-1_per_GPa": 0.8, "kinetic_energy_and_motion": "O 75%, Ga 17%; bends Ga₂O₇ groups"}, {"frequency_cm-1": 234, "symmetry": "Bg", "allowed_in": "Raman", "gruneisen_parameter": 1.36, "slope_cm-1_per_GPa": 2.8, "kinetic_energy_and_motion": "O 77%, La 16%; stretches La–O"}, {"frequency_cm-1": 238, "symmetry": "Ag", "allowed_in": "Raman", "gruneisen_parameter": 1.23, "slope_cm-1_per_GPa": 2.5, "kinetic_energy_and_motion": "O 66%, La 23%; stretches La–O"}, {"frequency_cm-1": 241, "symmetry": "Au", "allowed_in": "infrared", "gruneisen_parameter": 0.93, "slope_cm-1_per_GPa": 2.0, "kinetic_energy_and_motion": "O 67%, Ga 25%; bends Ga₂O₇ groups"}, {"frequency_cm-1": 248, "symmetry": "Bu", "allowed_in": "infrared", "gruneisen_parameter": 1.04, "slope_cm-1_per_GPa": 2.2, "kinetic_energy_and_motion": "O 65%, Ga 21%; bends Ga₂O₇ groups"}, {"frequency_cm-1": 250, "symmetry": "Ag", "allowed_in": "Raman", "gruneisen_parameter": 1.2, "slope_cm-1_per_GPa": 2.6, "kinetic_energy_and_motion": "O 59%, Ga 28%; bends Ga₂O₇ groups"}, {"frequency_cm-1": 251, "symmetry": "Au", "allowed_in": "infrared", "gruneisen_parameter": 1.33, "slope_cm-1_per_GPa": 2.9, "kinetic_energy_and_motion": "O 66%, Ga 23%; bends Ga₂O₇ groups"}, {"frequency_cm-1": 255, "symmetry": "Bg", "allowed_in": "Raman", "gruneisen_parameter": 1.27, "slope_cm-1_per_GPa": 2.8, "kinetic_energy_and_motion": "O 68%, La 21%; bends Ga₂O₇ groups"}, {"frequency_cm-1": 257, "symmetry": "Ag", "allowed_in": "Raman", "gruneisen_parameter": 0.99, "slope_cm-1_per_GPa": 2.2, "kinetic_energy_and_motion": "O 61%, Ga 26%; bends Ga₂O₇ groups"}, {"frequency_cm-1": 261, "symmetry": "Ag", "allowed_in": "Raman", "gruneisen_parameter": 1.91, "slope_cm-1_per_GPa": 4.3, "kinetic_energy_and_motion": "O 85%; bends Ga₂O₇ groups"}, {"frequency_cm-1": 262, "symmetry": "Au", "allowed_in": "infrared", "gruneisen_parameter": 2.21, "slope_cm-1_per_GPa": 5.0, "kinetic_energy_and_motion": "O 82%; bends Ga₂O₇ groups"}, {"frequency_cm-1": 267, "symmetry": "Bu", "allowed_in": "infrared", "gruneisen_parameter": 1.81, "slope_cm-1_per_GPa": 4.2, "kinetic_energy_and_motion": "O 87%; stretches La–O"}, {"frequency_cm-1": 267, "symmetry": "Bg", "allowed_in": "Raman", "gruneisen_parameter": 0.96, "slope_cm-1_per_GPa": 2.2, "kinetic_energy_and_motion": "O 77%, Ga 16%; bends Ga₂O₇ groups"}, {"frequency_cm-1": 269, "symmetry": "Au", "allowed_in": "infrared", "gruneisen_parameter": 1.69, "slope_cm-1_per_GPa": 4.0, "kinetic_energy_and_motion": "O 85%; stretches La–O"}, {"frequency_cm-1": 272, "symmetry": "Bu", "allowed_in": "infrared", "gruneisen_parameter": 1.52, "slope_cm-1_per_GPa": 3.6, "kinetic_energy_and_motion": "O 83%; bends Ga₂O₇ groups"}, {"frequency_cm-1": 275, "symmetry": "Ag", "allowed_in": "Raman", "gruneisen_parameter": 1.67, "slope_cm-1_per_GPa": 4.0, "kinetic_energy_and_motion": "O 96%; stretches La–O"}, {"frequency_cm-1": 277, "symmetry": "Bu", "allowed_in": "infrared", "gruneisen_parameter": 1.39, "slope_cm-1_per_GPa": 3.3, "kinetic_energy_and_motion": "O 82%; stretches La–O"}, {"frequency_cm-1": 278, "symmetry": "Bg", "allowed_in": "Raman", "gruneisen_parameter": 0.96, "slope_cm-1_per_GPa": 2.3, "kinetic_energy_and_motion": "O 80%, Ga 19%; bends Ga₂O₇ groups"}, {"frequency_cm-1": 282, "symmetry": "Bu", "allowed_in": "infrared", "gruneisen_parameter": 1.29, "slope_cm-1_per_GPa": 3.2, "kinetic_energy_and_motion": "O 85%; bends Ga₂O₇ groups"}, {"frequency_cm-1": 285, "symmetry": "Bg", "allowed_in": "Raman", "gruneisen_parameter": 1.4, "slope_cm-1_per_GPa": 3.5, "kinetic_energy_and_motion": "O 89%; stretches La–O"}, {"frequency_cm-1": 285, "symmetry": "Ag", "allowed_in": "Raman", "gruneisen_parameter": 1.28, "slope_cm-1_per_GPa": 3.2, "kinetic_energy_and_motion": "O 86%; stretches La–O"}, {"frequency_cm-1": 290, "symmetry": "Au", "allowed_in": "infrared", "gruneisen_parameter": 1.6, "slope_cm-1_per_GPa": 4.0, "kinetic_energy_and_motion": "O 90%; stretches La–O"}, {"frequency_cm-1": 290, "symmetry": "Bu", "allowed_in": "infrared", "gruneisen_parameter": 1.33, "slope_cm-1_per_GPa": 3.4, "kinetic_energy_and_motion": "O 93%; bends Ga₂O₇ groups"}, {"frequency_cm-1": 291, "symmetry": "Au", "allowed_in": "infrared", "gruneisen_parameter": 1.08, "slope_cm-1_per_GPa": 2.8, "kinetic_energy_and_motion": "O 83%; bends Ga₂O₇ groups"}, {"frequency_cm-1": 296, "symmetry": "Bg", "allowed_in": "Raman", "gruneisen_parameter": 1.35, "slope_cm-1_per_GPa": 3.5, "kinetic_energy_and_motion": "O 84%; bends Ga₂O₇ groups"}, {"frequency_cm-1": 297, "symmetry": "Ag", "allowed_in": "Raman", "gruneisen_parameter": 1.24, "slope_cm-1_per_GPa": 3.2, "kinetic_energy_and_motion": "O 82%; stretches La–O"}, {"frequency_cm-1": 298, "symmetry": "Au", "allowed_in": "infrared", "gruneisen_parameter": 1.43, "slope_cm-1_per_GPa": 3.7, "kinetic_energy_and_motion": "O 82%; stretches La–O"}, {"frequency_cm-1": 299, "symmetry": "Bg", "allowed_in": "Raman", "gruneisen_parameter": 1.57, "slope_cm-1_per_GPa": 4.1, "kinetic_energy_and_motion": "O 91%; stretches La–O"}, {"frequency_cm-1": 303, "symmetry": "Bu", "allowed_in": "infrared", "gruneisen_parameter": 1.76, "slope_cm-1_per_GPa": 4.6, "kinetic_energy_and_motion": "O 96%; stretches La–O"}, {"frequency_cm-1": 309, "symmetry": "Au", "allowed_in": "infrared", "gruneisen_parameter": 1.14, "slope_cm-1_per_GPa": 3.1, "kinetic_energy_and_motion": "O 87%; stretches La–O"}, {"frequency_cm-1": 310, "symmetry": "Bg", "allowed_in": "Raman", "gruneisen_parameter": 1.46, "slope_cm-1_per_GPa": 3.9, "kinetic_energy_and_motion": "O 93%; bends Ga₂O₇ groups"}, {"frequency_cm-1": 311, "symmetry": "Bu", "allowed_in": "infrared", "gruneisen_parameter": 1.36, "slope_cm-1_per_GPa": 3.7, "kinetic_energy_and_motion": "O 86%; bends Ga₂O₇ groups"}, {"frequency_cm-1": 313, "symmetry": "Ag", "allowed_in": "Raman", "gruneisen_parameter": 1.43, "slope_cm-1_per_GPa": 3.9, "kinetic_energy_and_motion": "O 91%; bends Ga₂O₇ groups"}, {"frequency_cm-1": 314, "symmetry": "Ag", "allowed_in": "Raman", "gruneisen_parameter": 1.09, "slope_cm-1_per_GPa": 3.0, "kinetic_energy_and_motion": "O 86%; bends Ga₂O₇ groups"}, {"frequency_cm-1": 316, "symmetry": "Au", "allowed_in": "infrared", "gruneisen_parameter": 1.33, "slope_cm-1_per_GPa": 3.6, "kinetic_energy_and_motion": "O 91%; bends Ga₂O₇ groups"}, {"frequency_cm-1": 318, "symmetry": "Bu", "allowed_in": "infrared", "gruneisen_parameter": 1.27, "slope_cm-1_per_GPa": 3.5, "kinetic_energy_and_motion": "O 83%; bends Ga₂O₇ groups"}, {"frequency_cm-1": 321, "symmetry": "Au", "allowed_in": "infrared", "gruneisen_parameter": 1.11, "slope_cm-1_per_GPa": 3.1, "kinetic_energy_and_motion": "O 92%; bends Ga₂O₇ groups"}, {"frequency_cm-1": 321, "symmetry": "Ag", "allowed_in": "Raman", "gruneisen_parameter": 1.02, "slope_cm-1_per_GPa": 2.9, "kinetic_energy_and_motion": "O 77%, Ga 21%; bends Ga₂O₇ groups"}, {"frequency_cm-1": 330, "symmetry": "Bg", "allowed_in": "Raman", "gruneisen_parameter": 1.01, "slope_cm-1_per_GPa": 2.9, "kinetic_energy_and_motion": "O 94%; bends Ga₂O₇ groups"}, {"frequency_cm-1": 331, "symmetry": "Bu", "allowed_in": "infrared", "gruneisen_parameter": 1.05, "slope_cm-1_per_GPa": 3.0, "kinetic_energy_and_motion": "O 84%; bends Ga₂O₇ groups"}, {"frequency_cm-1": 333, "symmetry": "Au", "allowed_in": "infrared", "gruneisen_parameter": 0.87, "slope_cm-1_per_GPa": 2.5, "kinetic_energy_and_motion": "O 78%, Ga 20%; stretches La–O"}, {"frequency_cm-1": 334, "symmetry": "Bg", "allowed_in": "Raman", "gruneisen_parameter": 1.0, "slope_cm-1_per_GPa": 2.9, "kinetic_energy_and_motion": "O 83%; bends Ga₂O₇ groups"}, {"frequency_cm-1": 340, "symmetry": "Ag", "allowed_in": "Raman", "gruneisen_parameter": 0.83, "slope_cm-1_per_GPa": 2.5, "kinetic_energy_and_motion": "O 97%; stretches La–O"}, {"frequency_cm-1": 342, "symmetry": "Bg", "allowed_in": "Raman", "gruneisen_parameter": 0.79, "slope_cm-1_per_GPa": 2.4, "kinetic_energy_and_motion": "O 93%; bends Ga₂O₇ groups"}, {"frequency_cm-1": 344, "symmetry": "Bg", "allowed_in": "Raman", "gruneisen_parameter": 1.04, "slope_cm-1_per_GPa": 3.1, "kinetic_energy_and_motion": "O 94%; stretches La–O"}, {"frequency_cm-1": 346, "symmetry": "Ag", "allowed_in": "Raman", "gruneisen_parameter": 0.64, "slope_cm-1_per_GPa": 1.9, "kinetic_energy_and_motion": "O 80%, Ga 19%; bends Ga₂O₇ groups"}, {"frequency_cm-1": 351, "symmetry": "Ag", "allowed_in": "Raman", "gruneisen_parameter": 0.99, "slope_cm-1_per_GPa": 3.0, "kinetic_energy_and_motion": "O 94%; stretches La–O"}, {"frequency_cm-1": 353, "symmetry": "Au", "allowed_in": "infrared", "gruneisen_parameter": 1.05, "slope_cm-1_per_GPa": 3.2, "kinetic_energy_and_motion": "O 94%; stretches La–O"}, {"frequency_cm-1": 354, "symmetry": "Bu", "allowed_in": "infrared", "gruneisen_parameter": 0.7, "slope_cm-1_per_GPa": 2.1, "kinetic_energy_and_motion": "O 81%, Ga 16%; bends Ga₂O₇ groups"}, {"frequency_cm-1": 360, "symmetry": "Bu", "allowed_in": "infrared", "gruneisen_parameter": 0.65, "slope_cm-1_per_GPa": 2.0, "kinetic_energy_and_motion": "O 86%; bends Ga₂O₇ groups"}, {"frequency_cm-1": 361, "symmetry": "Ag", "allowed_in": "Raman", "gruneisen_parameter": 0.77, "slope_cm-1_per_GPa": 2.4, "kinetic_energy_and_motion": "O 87%; bends Ga₂O₇ groups"}, {"frequency_cm-1": 363, "symmetry": "Bg", "allowed_in": "Raman", "gruneisen_parameter": 0.99, "slope_cm-1_per_GPa": 3.1, "kinetic_energy_and_motion": "O 81%, Ga 16%; stretches La–O"}, {"frequency_cm-1": 369, "symmetry": "Bu", "allowed_in": "infrared", "gruneisen_parameter": 1.13, "slope_cm-1_per_GPa": 3.6, "kinetic_energy_and_motion": "O 80%, Ga 17%; stretches La–O"}, {"frequency_cm-1": 382, "symmetry": "Au", "allowed_in": "infrared", "gruneisen_parameter": 0.83, "slope_cm-1_per_GPa": 2.8, "kinetic_energy_and_motion": "O 87%; stretches La–O"}, {"frequency_cm-1": 382, "symmetry": "Bg", "allowed_in": "Raman", "gruneisen_parameter": 0.61, "slope_cm-1_per_GPa": 2.0, "kinetic_energy_and_motion": "O 87%; bends Ga₂O₇ groups"}, {"frequency_cm-1": 402, "symmetry": "Bu", "allowed_in": "infrared", "gruneisen_parameter": 1.04, "slope_cm-1_per_GPa": 3.6, "kinetic_energy_and_motion": "O 92%; stretches La–O"}, {"frequency_cm-1": 408, "symmetry": "Ag", "allowed_in": "Raman", "gruneisen_parameter": 0.77, "slope_cm-1_per_GPa": 2.8, "kinetic_energy_and_motion": "O 87%; stretches La–O"}, {"frequency_cm-1": 409, "symmetry": "Au", "allowed_in": "infrared", "gruneisen_parameter": 0.98, "slope_cm-1_per_GPa": 3.5, "kinetic_energy_and_motion": "O 94%; stretches La–O"}, {"frequency_cm-1": 410, "symmetry": "Bg", "allowed_in": "Raman", "gruneisen_parameter": 1.2, "slope_cm-1_per_GPa": 4.3, "kinetic_energy_and_motion": "O 98%; stretches La–O"}, {"frequency_cm-1": 453, "symmetry": "Au", "allowed_in": "infrared", "gruneisen_parameter": 0.91, "slope_cm-1_per_GPa": 3.6, "kinetic_energy_and_motion": "O 92%; bends Ga₂O₇ groups"}, {"frequency_cm-1": 453, "symmetry": "Bu", "allowed_in": "infrared", "gruneisen_parameter": 1.04, "slope_cm-1_per_GPa": 4.1, "kinetic_energy_and_motion": "O 91%; stretches La–O"}, {"frequency_cm-1": 455, "symmetry": "Ag", "allowed_in": "Raman", "gruneisen_parameter": 0.9, "slope_cm-1_per_GPa": 3.6, "kinetic_energy_and_motion": "O 88%; stretches La–O"}, {"frequency_cm-1": 457, "symmetry": "Bg", "allowed_in": "Raman", "gruneisen_parameter": 0.92, "slope_cm-1_per_GPa": 3.6, "kinetic_energy_and_motion": "O 95%; stretches La–O"}, {"frequency_cm-1": 462, "symmetry": "Bu", "allowed_in": "infrared", "gruneisen_parameter": 1.01, "slope_cm-1_per_GPa": 4.1, "kinetic_energy_and_motion": "O 94%; stretches La–O"}, {"frequency_cm-1": 464, "symmetry": "Ag", "allowed_in": "Raman", "gruneisen_parameter": 1.03, "slope_cm-1_per_GPa": 4.2, "kinetic_energy_and_motion": "O 95%; stretches La–O"}, {"frequency_cm-1": 475, "symmetry": "Bu", "allowed_in": "infrared", "gruneisen_parameter": 0.81, "slope_cm-1_per_GPa": 3.3, "kinetic_energy_and_motion": "O 95%; stretches La–O"}, {"frequency_cm-1": 476, "symmetry": "Au", "allowed_in": "infrared", "gruneisen_parameter": 1.08, "slope_cm-1_per_GPa": 4.5, "kinetic_energy_and_motion": "O 94%; stretches La–O"}, {"frequency_cm-1": 481, "symmetry": "Bg", "allowed_in": "Raman", "gruneisen_parameter": 0.98, "slope_cm-1_per_GPa": 4.1, "kinetic_energy_and_motion": "O 93%; stretches La–O"}, {"frequency_cm-1": 482, "symmetry": "Ag", "allowed_in": "Raman", "gruneisen_parameter": 1.06, "slope_cm-1_per_GPa": 4.5, "kinetic_energy_and_motion": "O 98%; stretches La–O"}, {"frequency_cm-1": 489, "symmetry": "Au", "allowed_in": "infrared", "gruneisen_parameter": 0.76, "slope_cm-1_per_GPa": 3.2, "kinetic_energy_and_motion": "O 95%; stretches La–O"}, {"frequency_cm-1": 497, "symmetry": "Bg", "allowed_in": "Raman", "gruneisen_parameter": 0.94, "slope_cm-1_per_GPa": 4.1, "kinetic_energy_and_motion": "O 94%; stretches La–O"}, {"frequency_cm-1": 575, "symmetry": "Bu", "allowed_in": "infrared", "gruneisen_parameter": 1.44, "slope_cm-1_per_GPa": 7.2, "kinetic_energy_and_motion": "O 88%; stretches Ga–O antisymmetrically"}, {"frequency_cm-1": 577, "symmetry": "Bg", "allowed_in": "Raman", "gruneisen_parameter": 1.44, "slope_cm-1_per_GPa": 7.2, "kinetic_energy_and_motion": "O 87%; stretches Ga–O antisymmetrically"}, {"frequency_cm-1": 579, "symmetry": "Au", "allowed_in": "infrared", "gruneisen_parameter": 1.36, "slope_cm-1_per_GPa": 6.9, "kinetic_energy_and_motion": "O 89%; stretches Ga–O antisymmetrically"}, {"frequency_cm-1": 585, "symmetry": "Ag", "allowed_in": "Raman", "gruneisen_parameter": 1.32, "slope_cm-1_per_GPa": 6.7, "kinetic_energy_and_motion": "O 89%; stretches Ga–O antisymmetrically"}, {"frequency_cm-1": 591, "symmetry": "Ag", "allowed_in": "Raman", "gruneisen_parameter": 1.39, "slope_cm-1_per_GPa": 7.1, "kinetic_energy_and_motion": "O 88%; stretches Ga–O antisymmetrically"}, {"frequency_cm-1": 599, "symmetry": "Au", "allowed_in": "infrared", "gruneisen_parameter": 1.35, "slope_cm-1_per_GPa": 7.0, "kinetic_energy_and_motion": "O 88%; stretches Ga–O antisymmetrically"}, {"frequency_cm-1": 625, "symmetry": "Bu", "allowed_in": "infrared", "gruneisen_parameter": 1.26, "slope_cm-1_per_GPa": 6.9, "kinetic_energy_and_motion": "O 93%; stretches Ga–O"}, {"frequency_cm-1": 625, "symmetry": "Bg", "allowed_in": "Raman", "gruneisen_parameter": 1.3, "slope_cm-1_per_GPa": 7.1, "kinetic_energy_and_motion": "O 92%; stretches Ga–O"}, {"frequency_cm-1": 626, "symmetry": "Ag", "allowed_in": "Raman", "gruneisen_parameter": 1.24, "slope_cm-1_per_GPa": 6.8, "kinetic_energy_and_motion": "O 92%; stretches Ga–O"}, {"frequency_cm-1": 631, "symmetry": "Au", "allowed_in": "infrared", "gruneisen_parameter": 1.22, "slope_cm-1_per_GPa": 6.7, "kinetic_energy_and_motion": "O 92%; stretches Ga–O"}, {"frequency_cm-1": 636, "symmetry": "Bu", "allowed_in": "infrared", "gruneisen_parameter": 1.27, "slope_cm-1_per_GPa": 7.0, "kinetic_energy_and_motion": "O 86%; stretches Ga–O antisymmetrically"}, {"frequency_cm-1": 638, "symmetry": "Au", "allowed_in": "infrared", "gruneisen_parameter": 1.26, "slope_cm-1_per_GPa": 7.0, "kinetic_energy_and_motion": "O 83%, Ga 17%; stretches Ga–O antisymmetrically"}, {"frequency_cm-1": 641, "symmetry": "Bg", "allowed_in": "Raman", "gruneisen_parameter": 1.12, "slope_cm-1_per_GPa": 6.2, "kinetic_energy_and_motion": "O 84%, Ga 16%; stretches Ga–O antisymmetrically"}, {"frequency_cm-1": 642, "symmetry": "Ag", "allowed_in": "Raman", "gruneisen_parameter": 1.22, "slope_cm-1_per_GPa": 6.8, "kinetic_energy_and_motion": "O 85%; stretches Ga–O antisymmetrically"}, {"frequency_cm-1": 645, "symmetry": "Bu", "allowed_in": "infrared", "gruneisen_parameter": 1.2, "slope_cm-1_per_GPa": 6.7, "kinetic_energy_and_motion": "O 86%; stretches Ga–O antisymmetrically"}, {"frequency_cm-1": 658, "symmetry": "Bg", "allowed_in": "Raman", "gruneisen_parameter": 1.19, "slope_cm-1_per_GPa": 6.8, "kinetic_energy_and_motion": "O 82%, Ga 17%; stretches Ga–O antisymmetrically"}, {"frequency_cm-1": 658, "symmetry": "Ag", "allowed_in": "Raman", "gruneisen_parameter": 1.27, "slope_cm-1_per_GPa": 7.3, "kinetic_energy_and_motion": "O 85%, Ga 15%; stretches Ga–O antisymmetrically"}, {"frequency_cm-1": 687, "symmetry": "Bg", "allowed_in": "Raman", "gruneisen_parameter": 1.06, "slope_cm-1_per_GPa": 6.3, "kinetic_energy_and_motion": "O 93%; stretches Ga–O"}, {"frequency_cm-1": 693, "symmetry": "Bu", "allowed_in": "infrared", "gruneisen_parameter": 1.08, "slope_cm-1_per_GPa": 6.5, "kinetic_energy_and_motion": "O 86%; stretches Ga–O antisymmetrically"}, {"frequency_cm-1": 695, "symmetry": "Au", "allowed_in": "infrared", "gruneisen_parameter": 1.09, "slope_cm-1_per_GPa": 6.6, "kinetic_energy_and_motion": "O 97%; stretches Ga–O symmetrically"}, {"frequency_cm-1": 696, "symmetry": "Bu", "allowed_in": "infrared", "gruneisen_parameter": 1.08, "slope_cm-1_per_GPa": 6.6, "kinetic_energy_and_motion": "O 96%; stretches Ga–O"}, {"frequency_cm-1": 699, "symmetry": "Bg", "allowed_in": "Raman", "gruneisen_parameter": 1.14, "slope_cm-1_per_GPa": 7.0, "kinetic_energy_and_motion": "O 91%; stretches Ga–O"}, {"frequency_cm-1": 704, "symmetry": "Ag", "allowed_in": "Raman", "gruneisen_parameter": 1.05, "slope_cm-1_per_GPa": 6.4, "kinetic_energy_and_motion": "O 97%; stretches Ga–O symmetrically"}, {"frequency_cm-1": 718, "symmetry": "Au", "allowed_in": "infrared", "gruneisen_parameter": 1.04, "slope_cm-1_per_GPa": 6.5, "kinetic_energy_and_motion": "O 84%, Ga 15%; stretches Ga–O antisymmetrically"}, {"frequency_cm-1": 766, "symmetry": "Ag", "allowed_in": "Raman", "gruneisen_parameter": 1.1, "slope_cm-1_per_GPa": 7.3, "kinetic_energy_and_motion": "O 97%; stretches Ga–O antisymmetrically"}, {"frequency_cm-1": 767, "symmetry": "Au", "allowed_in": "infrared", "gruneisen_parameter": 1.1, "slope_cm-1_per_GPa": 7.3, "kinetic_energy_and_motion": "O 97%; stretches Ga–O antisymmetrically"}, {"frequency_cm-1": 767, "symmetry": "Bu", "allowed_in": "infrared", "gruneisen_parameter": 1.1, "slope_cm-1_per_GPa": 7.3, "kinetic_energy_and_motion": "O 96%; stretches Ga–O antisymmetrically"}, {"frequency_cm-1": 768, "symmetry": "Bg", "allowed_in": "Raman", "gruneisen_parameter": 1.1, "slope_cm-1_per_GPa": 7.3, "kinetic_energy_and_motion": "O 96%; stretches Ga–O antisymmetrically"}], "bulk_modulus_GPa": 115, "percent_change_of_axes_for_1_percent_of_volume": {"a": 0.3, "b": 0.25, "c": 0.45}}, "structure": {"cell": {"a": 7.985, "b": 11.212, "c": 11.615, "beta": 109.49}, "sites": [["La", "4e", 0.0222, 0.0982, 0.2867], ["La", "4e", 0.1665, 0.6233, 0.5734], ["La", "4e", 0.336, 0.1242, 0.915], ["La", "4e", 0.4745, 0.5847, 0.1915], ["Ga", "4e", 0.1537, 0.1894, 0.6185], ["Ga", "4e", 0.2787, 0.6922, 0.8704], ["O", "4e", 0.0707, 0.0094, 0.8992], ["O", "4e", 0.0659, 0.7479, 0.883], ["O", "4e", 0.1369, 0.2281, 0.4626], ["O", "4e", 0.2039, 0.037, 0.6776], ["O", "4e", 0.2675, 0.7194, 0.2333], ["O", "4e", 0.2769, 0.5365, 0.8237], ["O", "4e", 0.285, 0.2182, 0.2487], ["O", "4e", 0.4246, 0.0017, 0.105], ["O", "4e", 0.4234, 0.7329, 0.0222]], "relaxed_in": "r²SCAN", "starting_structure": "a measured one from the Crystallography Open Database"}, "ground_state": {"method": "r²SCAN", "program": "dft", "energy_above_hull_meV_per_atom": 0, "magnetic_order": "none"}, "notes_on_the_results": {"notes": ["A separate calculation of its harmonic spectrum, by frozen waves, found no imaginary mode at its own wavevectors."]}, "run_times": {"this_property": ["r²SCAN relaxation in a fixed cell, 9 runs (60 atoms, 48 k-points): from 64 s (1 step) to 2.9 min (5 steps) on 16 vCPUs (AMD EPYC), summing to 17 min.", "r²SCAN DFPT Γ-point phonons with their ground state, 3 runs (60 atoms, 12 k-points): 4.7 to 7.7 min each on 16 vCPUs, summing to 18 min.", "Together these used 9.3 vCPU-hours."]}}